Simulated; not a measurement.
{"formula": "BaCu2HfS4", "space_group": "I222", "property": "band gap", "method": {"name": "HSE06, without phonons or spin–orbit coupling, but for the values that name the coupling", "program": "dft", "known_error": "In our tests on nine compounds of Cu with an early transition metal, HSE06 was usually too wide, by 0.3 eV on average, and in two such oxides of Ag it was within 0.25."}, "notes": ["HSE06's band edges were sought on its k-mesh, at points where the ground state's bands lie at or near their edges, and where its own levels pointed to a narrower gap. So a place that symmetry doesn't fix is usually taken from those bands, and is only rough.", "The change that spin–orbit coupling makes to the gap is from HSE06 made self-consistent with it.", "Coordinates of k are in the reciprocal axes of the conventional cell."], "structure": {"cell": {"a": 6.151, "b": 7.516, "c": 8.329}, "sites": [["Ba", "2a", 0, 0, 0], ["Cu", "4j", 0, 0.5, 0.1496], ["Hf", "2c", 0, 0, 0.5], ["S", "8k", 0.2227, 0.1786, 0.326]], "relaxed_in": "r²SCAN", "starting_structure": "a calculated one from the Alexandria database"}, "values": {"band_gap_eV": 2.36, "gap_type": "indirect", "valence_top_at": "zone-boundary point k = (0, 0, 1)", "conduction_bottom_at": "near k = (0.7, 0, 0)", "least_direct_gap_eV": 2.53, "least_direct_gap_at": "near k = (0.22, 0, 1)", "band_gap_with_spin_orbit_eV": 2.32, "least_direct_gap_with_spin_orbit_eV": 2.49}, "ground_state": {"method": "r²SCAN", "program": "dft", "energy_above_hull_meV_per_atom": 83, "band_gap_eV": 1.63, "band_gap_with_spin_orbit_eV": 1.6, "magnetic_order": "none"}, "run_times": {"this_property": ["HSE06 single point with band energies, 2 runs (8 atoms): 30 s (3×3×3 k-mesh, bands at 3 k-points) and 31 s (45 k-points, bands at 6 k-points) on 16 vCPUs (AMD EPYC).", "HSE06+SOC single point with band energies (8 atoms, 3×3×3 k-mesh, bands at 3 k-points): 2.6 min on 16 vCPUs (AMD EPYC).", "Together these used 57 vCPU-minutes."]}}